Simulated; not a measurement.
{"material": "amorphous SiO₂/largely crystalline HfO₂ with an oxide layer of 50% Sr and 50% Ta", "family": "dipole layers between amorphous silica and largely crystalline hafnia", "design": {"dopant": "Ta", "codopant": "Sr", "share": 50}, "added_cations_1e14_per_cm2": {"Sr": 3.63, "Ta": 3.63}, "method": "Learned potentials made this structure. NEP89 quenched the two films, and PET-MAD relaxed them, and then, with every mass set to 25 u, melted the middle of the stack at 5000 K, held it at 3200 K for 4.5 ps, cooled it to 1400 K in 9 ps and then to 100 K, and relaxed it. r²SCAN at 500 eV (PAW, Γ point, dipole correction) then relaxed it for up to 12 steps, towards 0.12 eV/Å. Atoms tagged 0 stayed where the potentials put them, and those tagged 2 moved as one body. The undoped stacks' and crystalline oxides' values were calculated beforehand in the DFT code, with the same PAW files. A threshold shift is the vacuum step of a blank, which is the same stack with a layer of HfO₂, less this stack's.", "check_against_measurements": "This method missed its check: for six elements, differences between mean shifts were 0.32 V off, where 0.25 was allowed and predicting no change gives 0.44. That supports a large change's direction, and not its size. The other quantities are unchecked. Measured with Sr alone, in other stacks: the most negative of five caps of unknown dose (Kirsch et al., Applied Physics Letters, 2008), whose shifts were 0.25 to 0.6 V in size (Sivasubramani et al., VLSI Symposium 2007).", "limits": "There is no silicon channel, gate metal or fixed charge, and the layer was put at the interface by hand. The potentials have no explicit long-range electrostatics. PET-MAD's energies favour large dipoles more than r²SCAN's do, so it probably exaggerates differences between layers. The slab's free faces can set its gap. The melt's height is fixed by an assumed volume for each oxide, which the added thickness mostly repeats.", "note": "This is one small glass. Its step scatters from glass to glass by 0.6 to 1.2 V, depending on the layer, so only the mean of many is a prediction. A state's shares are as the DFT code divides it among the atoms, and another division would give other shares.", "zero_of_the_shifts": "The blank only adds HfO₂ to HfO₂, which should shift nothing, yet its vacuum step lies 0.26 ± 0.05 V from that of the stack with no layer, for an unknown cause. So the zero of these shifts is unsure by about that much, and those from the blank were mostly more negative than the measured ones.", "threshold_shift_of_all_cells_V": {"mean": -0.627, "standard_error": 0.074, "cells": 128, "mean_from_the_stack_with_no_layer": -0.362}, "r2SCAN": {"vacuum_step_hafnia_less_silica_eV": -1.555, "slab_gap_eV": 4.199, "highest_filled_state_shares": {"O": 0.95, "Si": 0.0, "Hf": 0.05, "Ta": 0.0, "Sr": 0.0}, "lowest_empty_state_shares": {"O": 0.36, "Si": 0.0, "Hf": 0.13, "Ta": 0.5, "Sr": 0.01}, "threshold_shift_V": -0.303, "largest_force_left_eV_per_angstrom": 0.075, "dopants": {"Sr": {"effective_coordination_number": 5.81, "oxygen_bond_angstrom": 2.575, "share_of_its_oxygens_on_Si": 0.36, "share_of_its_oxygens_on_Hf": 0.45}, "Ta": {"effective_coordination_number": 5.01, "oxygen_bond_angstrom": 1.953, "share_of_its_oxygens_on_Si": 0.41, "share_of_its_oxygens_on_Hf": 0.35}}, "Si_O_Si_bridges": 43, "oxygens_on_one_Si": 11, "O_O_bonds": 0}, "structure_from_the_learned_potentials": {"cell_angstrom": [10.5, 10.5, 29.0], "elements": "O O Si O Si O O O O O Si Si O O O O O O O Si O O Si O O O O O Si O O O O Si O Si O Si O O Si O O O Si O O O Si O Si Si Si Si Si O O O O O O O O O Si Si Si Si O Si O Si Hf O O O Hf Hf O O O O O O Hf Hf O O O O O O O O O O O O O O O Hf Hf O O Hf Hf O O Hf Hf O O O Hf O O Hf Hf Hf O Hf O O O O O Hf O O Hf Hf O Hf O O O O Hf Hf O O Hf Hf Ta O Ta Ta O O O Ta O O O O O O Sr O O Sr Sr O O Sr", "tags": "0001001101111000001110110011010100000101011001001011111111001111100000001122122121212221211112212222221121111222212211221121211222112111121211121111111111111111111111", "positions_angstrom": [[3.497, 2.172, 6.3], [4.709, 10.22, 8.627], [0.591, 2.062, 8.662], [7.342, 2.515, 9.084], [2.102, 1.363, 6.31], [1.678, 7.81, 5.202], [0.339, 2.864, 10.183], [1.061, 3.444, 15.077], [9.574, 1.588, 8.318], [8.692, 0.828, 10.635], [7.104, 3.965, 9.684], [10.123, 4.29, 10.73], [5.953, 4.046, 10.82], [1.025, 2.388, 5.645], [9.637, 4.157, 6.393], [4.038, 8.484, 5.854], [7.383, 0.137, 8.269], [5.687, 0.768, 6.46], [3.425, 7.212, 13.065], [4.556, 4.583, 11.423], [10.396, 5.874, 10.165], [10.448, 8.305, 8.935], [4.591, 1.011, 9.598], [8.506, 4.294, 10.43], [1.365, 6.654, 7.583], [8.922, 6.267, 8.014], [8.112, 7.526, 10.168], [2.434, 7.836, 9.852], [2.509, 8.99, 5.96], [6.5, 7.028, 12.282], [2.26, 10.498, 5.435], [3.237, 1.1, 10.511], [4.19, 7.248, 8.231], [8.236, 1.189, 9.137], [9.948, 6.637, 5.667], [6.011, 10.142, 7.601], [7.526, 5.428, 5.973], [3.978, 7.247, 9.806], [5.747, 3.474, 6.375], [3.043, 10.104, 14.909], [4.978, 2.168, 6.914], [9.545, 1.987, 12.876], [0.01, 4.406, 12.318], [4.911, 2.234, 8.558], [9.001, 5.64, 6.522], [6.965, 9.502, 11.574], [5.216, 6.1, 6.335], [1.629, 1.094, 7.858], [9.279, 8.652, 13.712], [0.963, 3.523, 8.022], [4.544, 9.616, 14.704], [9.456, 6.994, 9.361], [5.914, 0.234, 12.205], [3.337, 1.891, 11.968], [6.791, 8.031, 11.008], [3.964, 5.801, 10.537], [4.851, 4.965, 12.992], [2.132, 1.688, 12.997], [6.573, 4.87, 8.428], [2.074, 9.091, 7.513], [7.193, 1.038, 12.922], [5.76, 0.877, 10.681], [9.366, 9.881, 12.69], [4.71, 1.469, 12.791], [8.682, 0.768, 12.249], [6.244, 4.941, 6.821], [4.938, 7.596, 6.863], [1.471, 7.997, 8.508], [6.199, 8.6, 7.135], [1.042, 6.544, 5.984], [1.518, 5.007, 5.7], [0.704, 3.779, 6.42], [9.799, 9.406, 19.667], [4.871, 10.261, 20.163], [6.509, 6.574, 21.983], [10.009, 4.052, 21.793], [6.511, 4.075, 19.533], [8.258, 5.459, 22.275], [8.254, 9.338, 23.728], [9.136, 7.085, 13.115], [6.508, 4.05, 21.791], [8.196, 2.921, 19.141], [3.008, 6.574, 21.984], [6.603, 8.172, 17.981], [4.758, 5.46, 22.275], [1.257, 0.212, 22.26], [8.261, 6.899, 23.795], [8.186, 8.057, 19.948], [10.007, 1.331, 21.975], [1.222, 10.284, 19.992], [9.834, 0.503, 18.415], [6.728, 5.437, 18.175], [4.65, 5.203, 20.103], [4.756, 9.339, 23.732], [4.758, 6.899, 23.798], [10.061, 5.387, 17.964], [6.505, 9.302, 21.779], [4.756, 4.085, 23.744], [10.008, 6.577, 21.973], [4.756, 1.644, 23.789], [10.008, 9.305, 21.777], [6.509, 8.049, 23.365], [5.032, 1.549, 17.459], [5.124, 9.568, 13.171], [3.008, 9.3, 21.778], [8.399, 6.716, 18.427], [10.06, 4.008, 19.56], [2.384, 4.341, 17.72], [6.616, 2.572, 16.814], [1.257, 5.46, 22.274], [10.008, 8.047, 23.36], [1.259, 4.086, 23.746], [1.257, 1.643, 23.791], [8.922, 2.612, 15.46], [3.008, 8.048, 23.366], [3.007, 1.326, 21.973], [1.374, 2.689, 19.808], [7.123, 9.258, 16.297], [10.008, 2.793, 23.373], [6.508, 2.792, 23.371], [10.392, 2.94, 17.707], [2.352, 1.563, 14.993], [8.256, 4.085, 23.747], [1.157, 0.86, 16.355], [3.006, 4.05, 21.79], [8.304, 7.007, 16.374], [3.124, 0.659, 18.254], [4.756, 0.21, 22.259], [1.253, 6.898, 23.795], [6.507, 1.327, 21.977], [8.477, 1.799, 17.287], [2.928, 4.084, 19.683], [8.257, 1.643, 23.793], [3.104, 9.61, 19.571], [1.283, 5.209, 20.161], [3.174, 8.18, 18.339], [3.972, 2.273, 15.85], [1.256, 9.338, 23.731], [1.11, 1.354, 18.306], [8.258, 0.213, 22.26], [1.765, 6.245, 15.946], [8.426, 5.296, 20.111], [6.668, 9.452, 19.63], [3.008, 2.792, 23.369], [8.195, 6.249, 14.639], [5.548, 10.462, 15.69], [5.119, 6.846, 13.552], [0.882, 4.789, 16.595], [8.508, 0.029, 16.28], [6.276, 5.944, 14.931], [10.064, 8.108, 18.238], [9.739, 3.482, 14.037], [5.313, 8.02, 10.305], [0.153, 8.52, 14.49], [4.83, 2.9, 18.973], [4.883, 8.068, 15.21], [3.426, 3.448, 11.489], [8.079, 4.463, 13.737], [1.124, 6.499, 13.315], [8.187, 0.082, 20.213], [9.9, 5.305, 15.127], [6.139, 3.02, 14.398], [1.278, 8.71, 16.492], [6.57, 0.277, 18.06], [7.805, 8.524, 14.477], [4.676, 6.538, 17.374]]}, "structure_after_r2SCAN": {"cell_angstrom": [10.5, 10.5, 29.0], "elements": "O O Si O Si O O O O O Si Si O O O O O O O Si O O Si O O O O O Si O O O O Si O Si O Si O O Si O O O Si O O O Si O Si Si Si Si Si O O O O O O O O O Si Si Si Si O Si O Si Hf O O O Hf Hf O O O O O O Hf Hf O O O O O O O O O O O O O O O Hf Hf O O Hf Hf O O Hf Hf O O O Hf O O Hf Hf Hf O Hf O O O O O Hf O O Hf Hf O Hf O O O O Hf Hf O O Hf Hf Ta O Ta Ta O O O Ta O O O O O O Sr O O Sr Sr O O Sr", "tags": "0001001101111000001110110011010100000101011001001011111111001111100000001122122121212221211112212222221121111222212211221121211222112111121211121111111111111111111111", "positions_angstrom": [[3.497, 2.172, 6.3], [4.709, 10.22, 8.627], [0.591, 2.062, 8.662], [7.346, 2.517, 9.086], [2.102, 1.363, 6.31], [1.678, 7.81, 5.202], [0.383, 2.843, 10.174], [1.292, 3.453, 14.952], [9.574, 1.588, 8.318], [8.728, 0.815, 10.609], [7.14, 3.975, 9.674], [10.18, 4.286, 10.68], [6.013, 4.074, 10.832], [1.025, 2.388, 5.645], [9.637, 4.157, 6.393], [4.038, 8.484, 5.854], [7.383, 0.137, 8.269], [5.687, 0.768, 6.46], [3.555, 7.259, 13.056], [4.6, 4.589, 11.413], [10.439, 5.866, 10.116], [10.448, 8.305, 8.935], [4.611, 1.01, 9.587], [8.558, 4.286, 10.404], [1.365, 6.654, 7.583], [8.922, 6.267, 8.014], [8.134, 7.504, 10.136], [2.44, 7.831, 9.853], [2.509, 8.99, 5.96], [6.601, 7.014, 12.248], [2.26, 10.498, 5.435], [3.259, 1.072, 10.492], [4.19, 7.248, 8.231], [8.236, 1.189, 9.137], [9.948, 6.637, 5.667], [6.011, 10.142, 7.601], [7.526, 5.428, 5.973], [3.984, 7.244, 9.804], [5.747, 3.474, 6.375], [3.221, 10.101, 14.856], [4.978, 2.168, 6.914], [9.626, 1.979, 12.807], [0.129, 4.407, 12.249], [4.911, 2.234, 8.558], [9.001, 5.64, 6.522], [7.017, 9.504, 11.486], [5.216, 6.1, 6.335], [1.629, 1.094, 7.858], [9.423, 8.629, 13.628], [0.963, 3.523, 8.022], [4.717, 9.61, 14.657], [9.478, 6.986, 9.344], [5.985, 0.219, 12.153], [3.384, 1.869, 11.929], [6.826, 8.022, 10.965], [3.974, 5.792, 10.531], [4.894, 4.97, 12.982], [2.165, 1.665, 12.936], [6.573, 4.87, 8.428], [2.074, 9.091, 7.513], [7.265, 1.01, 12.884], [5.797, 0.896, 10.654], [9.46, 9.866, 12.617], [4.748, 1.434, 12.768], [8.759, 0.755, 12.213], [6.244, 4.941, 6.821], [4.938, 7.596, 6.863], [1.471, 7.997, 8.508], [6.199, 8.6, 7.135], [1.042, 6.544, 5.984], [1.518, 5.007, 5.7], [0.704, 3.779, 6.42], [10.089, 9.384, 19.52], [5.158, 10.245, 20.021], [6.815, 6.548, 21.831], [10.315, 4.025, 21.641], [6.804, 4.039, 19.385], [8.565, 5.433, 22.123], [8.561, 9.312, 23.577], [9.287, 7.065, 13.022], [6.815, 4.024, 21.639], [8.488, 2.894, 19.019], [3.315, 6.548, 21.832], [6.856, 8.128, 17.878], [5.064, 5.434, 22.123], [1.563, 0.185, 22.109], [8.568, 6.873, 23.643], [8.482, 8.035, 19.818], [10.314, 1.305, 21.823], [1.517, 10.259, 19.844], [10.13, 0.491, 18.288], [7.03, 5.388, 18.03], [4.959, 5.21, 19.95], [5.062, 9.313, 23.581], [5.065, 6.872, 23.646], [10.344, 5.389, 17.837], [6.812, 9.276, 21.627], [5.063, 4.059, 23.592], [10.315, 6.55, 21.821], [5.063, 1.617, 23.638], [10.315, 9.279, 21.625], [6.816, 8.023, 23.213], [5.276, 1.529, 17.338], [5.239, 9.54, 13.115], [3.315, 9.274, 21.627], [8.684, 6.697, 18.305], [10.361, 4.004, 19.426], [2.662, 4.382, 17.576], [6.872, 2.544, 16.715], [1.564, 5.433, 22.122], [10.315, 8.021, 23.208], [1.565, 4.059, 23.594], [1.564, 1.617, 23.64], [9.198, 2.58, 15.407], [3.315, 8.022, 23.214], [3.314, 1.3, 21.821], [1.705, 2.683, 19.676], [7.313, 9.252, 16.206], [10.315, 2.766, 23.221], [6.814, 2.766, 23.219], [10.697, 2.943, 17.606], [2.568, 1.566, 14.899], [8.563, 4.059, 23.595], [1.376, 0.877, 16.244], [3.313, 4.024, 21.638], [8.527, 6.98, 16.258], [3.409, 0.617, 18.106], [5.063, 0.184, 22.107], [1.56, 6.872, 23.643], [6.814, 1.3, 21.825], [8.74, 1.759, 17.191], [3.227, 4.091, 19.533], [8.564, 1.617, 23.641], [3.396, 9.576, 19.431], [1.578, 5.212, 20.011], [3.453, 8.144, 18.217], [4.191, 2.283, 15.76], [1.563, 9.312, 23.58], [1.402, 1.342, 18.195], [8.564, 0.187, 22.108], [1.975, 6.253, 15.778], [8.717, 5.273, 19.967], [6.95, 9.423, 19.502], [3.314, 2.766, 23.217], [8.363, 6.215, 14.546], [5.747, 10.476, 15.59], [5.235, 6.845, 13.53], [1.137, 4.791, 16.465], [8.726, -0.012, 16.173], [6.435, 5.924, 14.873], [10.336, 8.094, 18.088], [9.94, 3.461, 13.958], [5.328, 7.999, 10.307], [0.306, 8.51, 14.39], [5.088, 2.891, 18.848], [5.054, 8.073, 15.184], [3.499, 3.426, 11.468], [8.247, 4.417, 13.702], [1.279, 6.495, 13.225], [8.472, 0.058, 20.054], [10.093, 5.283, 15.018], [6.283, 3.012, 14.308], [1.532, 8.705, 16.345], [6.804, 0.232, 17.928], [7.949, 8.497, 14.384], [4.959, 6.481, 17.294]]}, "run_times": ["melt and quench of 2 cells with the learned potential PET-MAD, 64 runs (166 atoms): 3,141 to 6,192 s each on 4 vCPUs (AMD EPYC).", "r²SCAN relaxation, 128 runs (166 atoms): 117 to 1,399 s each on 16 vCPUs (AMD EPYC, Intel Xeon).", "HSE06 single point, 4 runs (166 atoms): 472 to 750 s each on 16 vCPUs (AMD EPYC, Intel Xeon)."]}